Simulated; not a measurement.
{"material": "amorphous Sr₀.₉Lu₀.₁O₁.₀₅ on 4H-SiC", "family": "amorphous insulators on GaN and silicon carbide", "design": {"channel": "4H-SiC", "host": "Sr", "guest": "Lu", "share": 0.1, "nitrogen": 0}, "what": "one cell of amorphous Sr₀.₉Lu₀.₁O₁.₀₅", "formula": "Lu4Sr40O46", "method": "Quenched from the melt with the learned potential PET-MAD, which also gave the vibrations, and relaxed with its cell in r²SCAN (our DFT code). The gap with vibrations is from one snapshot, so its difference from the gap at rest is noisy. A gap is at Γ. It passes over one filled level for every 20 anions, and up to as many empty ones that are spread over fewer than ten atoms. The optical permittivity is from r²SCAN in VASP.", "check_against_measurements": {"summary": "Barriers for holes were compared with 18 photoemission values from three groups, mostly of simple oxides on GaN. A change of insulator within one group's values was 0.63 eV off, against 1.03 eV for predicting no change, but among the metal oxides alone it was hardly better than predicting no change. Barriers for electrons failed the same check (1.6 eV off, no better than no change), and oxynitrides, the interface's own dipole and the other properties are unchecked.", "properties": {"barrier for holes": {"bar": "missed, with an error in a change of 0.63 eV, where 0.5 was allowed and predicting no change gives 1.03", "least_change_taken_as_resolved": "0.65 eV"}}, "failed": {"barrier for electrons": "an error in a change of 1.63 eV, against a bar of 0.50 and 1.60 for predicting no change"}}, "known_limit": "Against 12 measured cases on GaN and SiC, ten of this method's conduction edges were within about 0.8 eV, as often high as low. MgO's was about 3 eV too low, and that of an oxide of Al and Ti 1.5 eV too high. So a change in the barrier for electrons between insulators was no better than predicting none.", "caveats": ["By our own rule, a cell is partly crystallised if its cations' strongest Bragg peak is over half a perfect crystal's. Glassy ones have 0.15 to 0.4 of it, and some lie between.", "The hybrid's gaps of these glasses can miss those of real films by about 2 eV either way. Silica's is 9.9 eV against a measured 8.9 (Afanas'ev and Stesmans, 2000), and MgO's barriers on GaN are 2.3 eV for holes and 0.1 for electrons, against a measured 1.2 and 2.8 (Supardan and colleagues, 2019)."], "quench_ps": 13.8, "partly_crystallised": false, "gap_ev": {"r2scan": 2.423, "hse06": 3.378, "dielectric_dependent_pbe0": 4.556, "dielectric_dependent_pbe0_with_vibrations": 4.345}, "cations": {"Lu": {"anions_around": 5.0, "median_bond_angstrom": 2.19}, "Sr": {"anions_around": 5.025, "median_bond_angstrom": 2.506}}, "largest_force_left_ev_angstrom": 0.046, "structure_from_learned_potential": {"lattice_angstrom": [[12.135, 0.0, 0.0], [0.0, 12.135, 0.0], [0.0, 0.0, 12.135]], "sites_fractional": [["Sr", 0.3772, 0.0745, 0.4227], ["Sr", 0.0088, 0.4954, 0.6164], ["Sr", 0.2518, 0.1332, 0.1999], ["Sr", 0.0866, 0.6707, 0.9996], ["Sr", 0.2496, 0.4821, 0.7913], ["Sr", 0.8347, 0.2856, 0.4441], ["Sr", 0.1825, 0.8843, 0.4407], ["Sr", 0.9955, 0.1835, 0.918], ["O", 0.5869, 0.9915, 0.7035], ["Lu", 0.2685, 0.591, 0.5291], ["O", 0.6614, 0.5262, 0.3086], ["O", 0.3367, 0.6331, 0.6808], ["Sr", 0.926, 0.1672, 0.1739], ["Sr", 0.605, 0.5803, 0.077], ["O", 0.8571, 0.9904, 0.2273], ["O", 0.2835, 0.943, 0.2722], ["O", 0.8528, 0.7248, 0.512], ["Sr", 0.8153, 0.6994, 0.8918], ["O", 0.5793, 0.7041, 0.5735], ["Sr", 0.792, 0.9301, 0.0479], ["Sr", 0.8277, 0.4517, 0.2062], ["O", 0.1546, 0.1159, 0.8092], ["Lu", 0.6301, 0.1127, 0.5566], ["O", 0.3566, 0.3029, 0.7848], ["O", 0.1977, 0.4336, 0.5926], ["Sr", 0.43, 0.9361, 0.142], ["Sr", 0.9489, 0.4593, 0.9133], ["O", 0.379, 0.4825, 0.4312], ["Sr", 0.4016, 0.8212, 0.6242], ["Sr", 1.0, 0.7696, 0.6407], ["O", 0.102, 0.6478, 0.5206], ["Lu", 0.742, 0.3376, 0.7051], ["O", 0.6938, 0.9807, 0.4611], ["Sr", 0.1998, 0.3568, 0.3966], ["O", 0.7851, 0.529, 0.0158], ["O", 0.8625, 0.3146, 0.8257], ["Sr", 0.5313, 0.155, 0.0388], ["Sr", 0.0057, 0.6339, 0.3502], ["O", 0.7571, 0.8746, 0.8155], ["Sr", 0.2438, 0.2428, 0.9342], ["O", 0.981, 0.4135, 0.3411], ["O", 0.2205, 0.8078, 0.0379], ["O", 0.5935, 0.9615, 0.0143], ["O", 0.3976, 0.5362, 0.9177], ["O", 0.096, 0.1035, 0.0781], ["O", 0.0504, 0.8163, 0.3121], ["O", 0.3527, 0.09, 0.0088], ["O", 0.466, 0.172, 0.5705], ["O", 0.9371, 0.793, 0.0193], ["O", 0.5381, 0.3794, 0.0804], ["Sr", 0.3526, 0.4764, 0.1072], ["Sr", 0.7489, 0.3017, 0.0068], ["O", 0.0216, 0.9465, 0.5531], ["Sr", 0.3883, 0.7218, 0.9606], ["O", 0.5923, 0.4346, 0.697], ["O", 0.7519, 0.2679, 0.221], ["Sr", 0.4897, 0.6393, 0.368], ["Sr", 0.2525, 0.7406, 0.235], ["Sr", 0.7086, 0.8477, 0.607], ["O", 0.6497, 0.2266, 0.4262], ["O", 0.9849, 0.6175, 0.7888], ["Sr", 0.8914, 0.9039, 0.4049], ["Sr", 0.679, 0.0807, 0.2888], ["Sr", 0.7218, 0.5752, 0.503], ["O", 0.6278, 0.2223, 0.8626], ["O", 0.5943, 0.7133, 0.9073], ["O", 0.3275, 0.7347, 0.4406], ["O", 0.2053, 0.167, 0.4179], ["O", 0.8327, 0.1102, 0.9921], ["O", 0.4335, 0.6695, 0.1641], ["Sr", 0.0944, 0.4079, 0.1511], ["Sr", 0.5103, 0.3767, 0.8734], ["O", 0.2642, 0.3299, 0.2003], ["Sr", 0.5671, 0.3396, 0.2856], ["O", 0.4892, 0.1017, 0.2333], ["Sr", 0.7541, 0.0834, 0.8053], ["Sr", 0.1361, 0.098, 0.6078], ["Sr", 0.0487, 0.9103, 0.1441], ["Sr", 0.4072, 0.0921, 0.7362], ["Lu", 0.5822, 0.8847, 0.8605], ["O", 0.9374, 0.3323, 0.0669], ["O", 0.7673, 0.1861, 0.6301], ["O", 0.405, 0.8767, 0.8292], ["O", 0.298, 0.9828, 0.5878], ["Sr", 0.2321, 0.9651, 0.914], ["O", 0.1469, 0.43, 0.9538], ["O", 0.1253, 0.5972, 0.1825], ["Sr", 0.5252, 0.6116, 0.7412], ["Sr", 0.4234, 0.3573, 0.5947], ["O", 0.8264, 0.4251, 0.5806]]}, "structure_after_r2scan": {"lattice_angstrom": [[12.365, 0.672, 0.519], [0.672, 12.19, -0.238], [0.519, -0.238, 11.879]], "sites_fractional": [["Sr", 0.3871, 0.0654, 0.4325], ["Sr", 0.0126, 0.4766, 0.6294], ["Sr", 0.2247, 0.1009, 0.2203], ["Sr", 0.0881, 0.6565, 0.9895], ["Sr", 0.277, 0.4498, 0.7947], ["Sr", 0.7994, 0.3144, 0.4306], ["Sr", 0.183, 0.8938, 0.4564], ["Sr", 0.9959, 0.1715, 0.8946], ["O", 0.5962, 0.0203, 0.7187], ["Lu", 0.2626, 0.5802, 0.5344], ["O", 0.6498, 0.5267, 0.3155], ["O", 0.3455, 0.6087, 0.68], ["Sr", 0.9214, 0.1591, 0.1599], ["Sr", 0.5783, 0.5718, 0.0419], ["O", 0.8494, 0.998, 0.231], ["O", 0.3085, 0.9338, 0.2931], ["O", 0.8524, 0.7579, 0.4958], ["Sr", 0.8055, 0.6885, 0.8952], ["O", 0.571, 0.7076, 0.5538], ["Sr", 0.7841, 0.9343, 0.052], ["Sr", 0.804, 0.4694, 0.1898], ["O", 0.1774, 0.1204, 0.816], ["Lu", 0.6234, 0.1359, 0.5756], ["O", 0.3708, 0.2705, 0.8719], ["O", 0.2181, 0.4203, 0.5963], ["Sr", 0.4559, 0.9228, 0.1525], ["Sr", 0.9603, 0.4486, 0.9079], ["O", 0.3878, 0.474, 0.4062], ["Sr", 0.3826, 0.804, 0.6282], ["Sr", 0.9689, 0.7729, 0.6555], ["O", 0.0916, 0.6321, 0.5358], ["Lu", 0.7736, 0.3348, 0.7045], ["O", 0.6783, 0.0029, 0.4646], ["Sr", 0.2432, 0.3383, 0.4005], ["O", 0.7708, 0.5077, 0.9918], ["O", 0.9368, 0.3177, 0.7665], ["Sr", 0.4913, 0.1589, 0.049], ["Sr", 0.014, 0.6572, 0.3604], ["O", 0.7621, 0.8543, 0.7844], ["Sr", 0.2175, 0.2347, 0.984], ["O", 0.9262, 0.4849, 0.3266], ["O", 0.2017, 0.7955, 0.0291], ["O", 0.5986, 0.9714, 0.0033], ["O", 0.4184, 0.5335, 0.9181], ["O", 0.0932, 0.0722, 0.0761], ["O", 0.0607, 0.8408, 0.3193], ["O", 0.3412, 0.061, 0.0432], ["O", 0.4499, 0.1827, 0.5837], ["O", 0.9158, 0.7711, 0.0326], ["O", 0.5434, 0.367, 0.0777], ["Sr", 0.3207, 0.4667, 0.0936], ["Sr", 0.7475, 0.2952, 0.015], ["O", 0.0144, 0.955, 0.589], ["Sr", 0.3847, 0.7262, 0.9493], ["O", 0.6014, 0.4171, 0.6907], ["O", 0.7544, 0.2786, 0.2288], ["Sr", 0.4852, 0.6498, 0.3654], ["Sr", 0.2526, 0.749, 0.2311], ["Sr", 0.6827, 0.8527, 0.5877], ["O", 0.6182, 0.2607, 0.4429], ["O", 0.979, 0.6113, 0.7955], ["Sr", 0.8943, 0.94, 0.4255], ["Sr", 0.6711, 0.1041, 0.2968], ["Sr", 0.7552, 0.5923, 0.4704], ["O", 0.6974, 0.246, 0.8393], ["O", 0.5937, 0.7141, 0.8938], ["O", 0.308, 0.7257, 0.4531], ["O", 0.2009, 0.1587, 0.4274], ["O", 0.8427, 0.0968, 0.9799], ["O", 0.4427, 0.7013, 0.1541], ["Sr", 0.0718, 0.4214, 0.1719], ["Sr", 0.5271, 0.3553, 0.8684], ["O", 0.2389, 0.3099, 0.1884], ["Sr", 0.5569, 0.3649, 0.2812], ["O", 0.4928, 0.1014, 0.2411], ["Sr", 0.7755, 0.0629, 0.7834], ["Sr", 0.1294, 0.1095, 0.6196], ["Sr", 0.0255, 0.8935, 0.1378], ["Sr", 0.3843, 0.0923, 0.7443], ["Lu", 0.5852, 0.8887, 0.8505], ["O", 0.9539, 0.319, 0.0539], ["O", 0.7818, 0.1908, 0.6009], ["O", 0.4141, 0.877, 0.8208], ["O", 0.2979, 0.9813, 0.5915], ["Sr", 0.2294, 0.9658, 0.9329], ["O", 0.1551, 0.45, 0.9658], ["O", 0.153, 0.5905, 0.1861], ["Sr", 0.5378, 0.6031, 0.7281], ["Sr", 0.4714, 0.3702, 0.5606], ["O", 0.8286, 0.4461, 0.5783]]}, "run_times": ["r²SCAN and HSE06 on the channel's crystal in our DFT code (8 atoms): 8 s on 16 vCPUs (Intel Xeon).", "melt, quench and vibrations of the glass with PET-MAD, 6 runs (90 atoms): 527 to 1,215 s each on 4 vCPUs (Intel Xeon).", "r²SCAN relaxation of the glass in our DFT code, 6 runs (90 atoms): 305 to 1,094 s each on 16 vCPUs (Intel Xeon).", "levels of the glass in our DFT code, once with HSE06 and twice with dielectric-dependent PBE0, 6 runs (90 atoms): 444 to 927 s each on 16 vCPUs (Intel Xeon).", "melt and quench of the insulator on the channel with PET-MAD, 10 runs (270 atoms): 503 to 1,944 s each on 16 vCPUs (AMD EPYC, Intel Xeon).", "r²SCAN relaxation of the stack in our DFT code, 10 runs (366 atoms): 303 to 903 s each on 16 vCPUs (Intel Xeon)."]}